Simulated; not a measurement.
{"formula": "AgInTeS", "space_group": "Cc", "property": "lattice thermal conductivity", "of": {"temperature_K": 600}, "method": {"name": "the phonons' Boltzmann equation with three-phonon, four-phonon and isotope scattering, and wave-like tunnelling between branches, on forces from r²SCAN+rVV10", "program": "The DFT code, phono3py 4.13 and FourPhonon 1.3, with our own scripts for the force constants", "known_error": "In our tests near 300 K, some in PBEsol, crystals that were too anharmonic for this method or had imaginary modes came out at 0.3 to 4 times the measured value."}, "notes": ["Te and S are ordered here on sites with like surroundings, over which a real sample may mix them at random. The conductivity is the ordered model's. Scattering by disorder is left out, so the disordered alloy's may be several times lower, above all where it mixes unlike masses.", "Wavevectors q are in the reciprocal axes of the conventional cell.", "The values leave out spin–orbit coupling.", "The remaining notes are on the crystal's structure and ground state.", "r²SCAN+rVV10 puts Cu's and Ag's filled d levels too high, so such a compound's gap is typically 0.6 to 1.1 eV too narrow, and can close."], "caution": "Some of these results are doubtful; see the notes after them.", "structure": {"cell": {"a": 8.691, "b": 8.729, "c": 7.32, "beta": 124.99}, "sites": [["Ag", "4a", 0, 0.1568, 0], ["In", "4a", 0.0345, 0.3861, 0.5001], ["Te", "4a", 0.1433, 0.1172, 0.7469], ["S", "4a", 0.1464, 0.3856, 0.2531]], "relaxed_in": "r²SCAN+rVV10", "starting_structure": "a calculated one from the Open Quantum Materials Database"}, "values": {"conductivity_W_per_m_K": null}, "ground_state": {"method": "r²SCAN+rVV10", "program": "dft", "energy_above_hull_meV_per_atom": 34, "magnetic_order": "none"}, "notes_on_the_results": {"notes": ["The conductivity isn't settled, since in displacements as large as thermal motion's at 600 K the cubic forces are 33.0% of the harmonic ones, and we trust force constants of the lattice at rest only up to 30%. The fitted force constants give no imaginary phonon.", "Its phonons' widths are on average 13.0% of their frequencies, where we trust this perturbation theory only up to 8%. Without four-phonon scattering, whose calculated rates are unsure once they are so high, the mean width would be 7.2%. The solution itself came to 0.46 W/(m K), as a mean over directions. That and the figures below may be far off, and count as no values. In our tests, crystals that were too anharmonic mostly came out at 0.4 to 0.9 times their measured conductivities, but CuI at 4 times. The force constants were fitted to the forces in 178 randomly displaced supercells, with Born charges found by perturbation theory with r²SCAN.", "By direction, the solution came to 0.44 W/(m K) along a, 0.40 along b and 0.53 along c, and its principal values are 0.40, 0.43 and 0.54. The lowest lies along b.", "The heat capacity is 1.44 MJ/(m³ K). In displacements as large as classical thermal motion's, the cubic forces are 33% of the harmonic ones. The strongest bonds set that figure, which says little of a loosely held atom. Over all the modes, most of which carry little heat, the phonons' widths are on average 13.0% of their frequencies, and would be 7.2% without four-phonon scattering. Four-phonon collisions make 40% of the scattering of those that carry the heat.", "Half of the heat is carried by phonons below 19 cm⁻¹, and nine tenths below 73, in a spectrum that reaches 322 and whose widest gap runs from 182 to 224. Half is carried by free paths of over 13 nm, in modes that hold 0.42% of the heat capacity. Half is carried by phonons that are faster than 1.5 km/s, and half by those that live longer than 7.4 ps. These medians follow whichever modes still carry the heat, so more scattering can raise them.", "By frequency, in steps of 10 cm⁻¹ from zero, the shares of the heat are 20, 33, 15, 8, 7, 4, 2, 3, 2 and 0%, with 5% above 100. By branch, counted from the lowest at each wavevector, the first 6 carry 31, 29, 10, 4, 5 and 3%, and the other 18 together 18%.", "These are the 8 modes with the largest shares of the heat on this mesh of 1,458 wavevectors, each with its number of equivalent wavevectors, its frequency, speed and lifetime, and their joint share: branch 1 at q = (1/9, 1/9, −1/9), ×4, 9 cm⁻¹, 1.8 km/s, 38 ps, 2.9%; branch 2 at q = (1/9, 1/9, −1/9), ×4, 13 cm⁻¹, 2.0 km/s, 28 ps, 2.8%; branch 2 at q = (1/9, 0, 0), ×2, 8 cm⁻¹, 1.5 km/s, 74 ps, 2.5%; branch 1 at q = (1/9, 1/9, 0), ×4, 10 cm⁻¹, 1.7 km/s, 35 ps, 2.5%; branch 1 at q = (0, 1/9, 1/9), ×4, 10 cm⁻¹, 1.8 km/s, 28 ps, 2.4%; branch 2 at q = (1/9, 0, −1/9), ×2, 8 cm⁻¹, 1.7 km/s, 53 ps, 2.4%; branch 2 at q = (0, 1/9, 1/9), ×4, 13 cm⁻¹, 1.9 km/s, 25 ps, 2.4%; branch 2 at q = (0, 1/9, 0), ×2, 9 cm⁻¹, 2.1 km/s, 45 ps, 2.4%. The modes nearest Γ also stand for the longer waves that the mesh misses, so their shares, and those of the lowest frequencies, depend on the mesh. The four-phonon rates are sampled at random, so the lifetime and share of a mode that is scattered mostly that way can be far off.", "It would be 59% higher without four-phonon scattering, the same with one isotope of each element, and the same by relaxation times, which treat every collision as resisting the flow. Tunnelling between modes gives 31% of it, or 0.14 W/(m K), which is left out of the shares of the heat above. Our own correction for the longest sound waves, which phono3py's mesh samples poorly, gives 10% of the conductivity. In grains of 100 nm, whose walls scatter every phonon, it is 0.39 W/(m K), or 85% as much. Of the heat in those grains, tunnelling aside, half is carried below 23 cm⁻¹ and nine tenths below 79, and the lowest three branches carry 64%. With the bulk crystal's tunnelling, the conductivity within such a grain is 0.37 W/(m K) along a, 0.36 along b and 0.45 along c. Tunnelling isn't calculated again for the mean values without four-phonon scattering, with one isotope of each element and in grains, but is held at 0.14 W/(m K).", "By the fitted force constants, the lowest optical mode at Γ is 28 cm⁻¹, with 63% of its kinetic energy on Ag and 23% on Te; and the lowest mode of the waves that double the cell, at q = (1/2, 1/2, 1/2), is 25 cm⁻¹, with 45% of its kinetic energy on Ag, 36% on Te and 17% on In. Under 40 cm⁻¹ the fit can be off by tens of cm⁻¹, and can hide a weak instability.", "At 600 K its phonons are strongly damped. Heat then also shifts their frequencies, which is left out, and can change the value by a third or more.", "A separate calculation of its harmonic spectrum, by frozen waves, found no imaginary mode at its own wavevectors."]}, "run_times": {"this_property": ["Drawing of randomly displaced supercells: 1 s on 4 vCPUs (AMD EPYC).", "r²SCAN+rVV10 single point, 160 runs: from 8 s (24 atoms, 12 k-points) to 52 s (40 atoms, 9 k-points) on 16 vCPUs, summing to 39 min.", "r²SCAN+rVV10 single point, 22 runs (24 atoms, 9 k-points): 12 to 25 s each on 4 vCPUs (AMD EPYC), summing to 7.6 min.", "r²SCAN DFPT permittivity and Born charges with their ground state (8 atoms, 180 k-points, further k-points of its own for the field's response): 2.2 min on 16 vCPUs (AMD EPYC).", "phono3py and FourPhonon, phonon Boltzmann transport with three-phonon scattering and randomly sampled four-phonon processes, after a fit of force constants to given forces (8 atoms, 1,458 three-phonon q-points): 5.3 min on 16 vCPUs (AMD EPYC).", "Together these used 13 vCPU-hours."]}}